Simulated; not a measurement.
{"formula": "CsTbCdSe3", "space_group": "Cmcm", "property": "electronic permittivity and Born charges", "method": {"name": "HSE06 perturbation theory, with the ions held, on the structure from r²SCAN+rVV10", "program": "our DFT code", "known_error": "In our tests of HSE06 on 19 crystals without moments, the electronic permittivity was typically 2% from the measured one, and at worst 35% too low, but no tested crystal had 4f in the core."}, "notes": ["The structure's stability wasn't tested in HSE06.", "The remaining notes are on the crystal's structure and ground state.", "Tb is calculated as trivalent, with its 4f electrons held in the core, so their moment and levels are left out. Its PAW file is pslibrary's, regenerated with an added f projector that was set by agreement with VASP.", "The gap in r²SCAN+rVV10 is usually too narrow, but the 4f levels that are left out, above all Pr's and Tb's, can really lie inside a wide gap, and make the real one narrower still."], "caution": "Some of these results are doubtful; see the notes after them.", "structure": {"cell": {"a": 4.254, "b": 15.818, "c": 11.094}, "sites": [["Cs", "4c", 0, 0.257, 0.25], ["Tb", "4a", 0, 0, 0], ["Cd", "4c", 0, 0.5427, 0.25], ["Se", "4c", 0, 0.9405, 0.25], ["Se", "8f", 0, 0.3787, 0.5449]], "relaxed_in": "r²SCAN+rVV10", "starting_structure": "a measured one from the Crystallography Open Database"}, "values": {"electronic_permittivity": null, "refractive_index": null, "principal_refractive_indices": null, "birefringence": null, "reflectance_below_the_gap": null, "electronic_polarisability_Å3_per_formula_unit": null, "electronic_permittivity_tensor": null, "born_charges_e": null}, "ground_state": {"method": "r²SCAN+rVV10", "program": "our DFT code", "energy_above_hull_meV_per_atom": 0, "magnetic_order_without_4f_moments": "none"}, "notes_on_the_results": {"notes": ["The numbers that follow are only as calculated, and are too unsure to count as results. The response to a field didn't converge with the k-points of our usual mesh, and a run on a finer one gave no result.", "Electronic permittivity ε∞, with the ions held: 5.25 along a, 4.11 along b and 5.42 along c, with a mean of 4.93. Well below the gap and above the vibrations, the mean gives a refractive index of 2.220, and the birefringence is 0.300.", "Born charges in e, as means over directions: Cs +1.44 (principal values +1.13, +1.32 and +1.88), Tb +3.54 (principal values +1.80, +4.31 and +4.51), Cd +1.58 (principal values +0.91, +1.88 and +1.95), Se1 −2.24 (principal values −3.21, −2.24 and −1.26), Se2 −2.16 (principal values −2.64, −2.20 and −1.64)."]}, "run_times": {"this_property": ["Our DFT code, HSE06 single point (12 atoms, 16 k-points): 50 s on 16 vCPUs (AMD EPYC).", "Our DFT code, HSE06 DFPT permittivity and Born charges with their ground state (12 atoms, 16 k-points): 9.8 min on 32 vCPUs (Intel Xeon).", "Our DFT code, r²SCAN DFPT permittivity and Born charges with their ground state (12 atoms, 16 k-points): 5.8 min on 4 vCPUs (Intel Xeon).", "Our DFT code, r²SCAN DFPT permittivity and Born charges with their ground state (12 atoms, 40 k-points, 80-point k-mesh for the field's response in a reduced basis): 1.9 min on 16 vCPUs (AMD EPYC).", "Our DFT code, HSE06 DFPT permittivity and Born charges with their ground state, unfinished (12 atoms, 81 k-points): 10 h on 32 vCPUs (Intel Xeon).", "Together these used 326 vCPU-hours."]}}